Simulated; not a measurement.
{"formula": "MgPd5Se", "space_group": "P4/mmm", "property": "Bader charges", "method": {"name": "r²SCAN, with Bader's analysis of the density", "program": "our DFT code", "known_error": "In our tests on over 100 crystals, our DFT code's and VASP's mean charges of an element differed by 0.01 e in the median, and by about 0.3 e at most, in perchlorates, where our DFT code's match a calculation with all the electrons."}, "notes": ["Sites are numbered by element in the order of the structure's list, and are given only where an element's atoms differ by 0.05 e or more.", "A Bader charge is not an oxidation state: in a salt it's usually smaller, and in an alloy it also counts how the atoms share the space.", "Our own script averages the atoms' charges, and gives any maximum of the density on a bond between two like atoms of a non-metal or metalloid to those atoms.", "Electrons between the atoms, as in an electride, count as an atom's unless the density has a maximum there."], "structure": {"cell": {"a": 3.991, "c": 7.02}, "sites": [["Mg", "1a", 0, 0, 0], ["Pd", "1c", 0.5, 0.5, 0], ["Pd", "4i", 0, 0.5, 0.2772], ["Se", "1d", 0.5, 0.5, 0.5]], "relaxed_in": "r²SCAN", "starting_structure": "a calculated one, made by putting other elements into a structure from the Materials Project or the Crystallography Open Database and relaxing it with the learned potential PET-OMat"}, "values": {"mean_charges_e": {"Mg": 1.62, "Pd": -0.3, "Se": -0.13}, "charges_of_unlike_sites_e": {"Pd1": -0.51, "Pd2": -0.24}, "mean_basin_volumes_Å3": {"Mg": 5.4, "Pd": 18.1, "Se": 16.0}}, "ground_state": {"method": "r²SCAN", "program": "our DFT code", "energy_above_hull_meV_per_atom": 0, "magnetic_order": "none"}, "run_times": {"this_property": ["Our DFT code, r²SCAN single point with Bader charges (7 atoms, 810 k-points): 21 s on 4 vCPUs (AMD EPYC)."]}}